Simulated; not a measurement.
{"material": "amorphous Si₅₂Al₃₇Sc₁₁ oxide", "family": "silicate, aluminate and oxynitride glasses", "design": {"Al": 37, "Mg": 0, "Sr": 0, "La": 0, "Y": 0, "Sc": 11, "Ta": 0, "Ti": 0, "nitrogen": 0}, "nominal_atomic_percent": {"Si": 18.84, "Al": 13.41, "Sc": 3.99, "O": 63.77}, "method": "A learned potential (a NEP fitted to r²SCAN) cooled 16 melts of about 402 atoms from 3742 K at 7 K/ps in LAMMPS. Anions were kept from pairing in the melts, and any percentage of N in the name is of the anions. The densities and neighbours are the potential's, at 300 K, over the 16 that stayed amorphous. The mean coordination counts the anions around a cation, which lie within 2.4 Å of Al, 2.75 Å of Sc and 2.1 Å of Si. The neighbours are counted in the same way. The rest are means over small cells, which the potential quenched faster. r²SCAN in the DFT code relaxed the atoms without spin, in a cell whose volume the potential had set, and HSE06 was run on the result. A gap lies between a cell's highest filled and lowest empty levels at Γ, so tail and defect states count. The formation energy is from the elements' crystals and O₂ and N₂ molecules, with no correction. The quench is many orders of magnitude faster than any real melt's, and the glass has no hydrogen or pores, so a deposited film may be denser or lighter. This composition may crystallise or unmix when it is really melted.", "check_against_measurements": {"summary": "This method's density was compared with 56 measurements on bulk silicate, aluminate and oxynitride glasses, of which 23 were new after the potential's last refit. It was 4% low on average and 11% low at worst, in the only glass with Ta, and a change between two glasses was off by 3.7% (root mean square). Only one glass had Ti, and every one with nitrogen also had Mg, Sr, Sc, Y or La. The number density is the same quantity over the known mean mass, so it has the same errors. No deposited film was compared, and nor was any gap, formation energy or coordination number.", "properties": {"density": {"bar": "met", "least_change_taken_as_resolved": "8%"}, "number density": {"bar": "met", "least_change_taken_as_resolved": "8%"}}}, "density_g_per_cm3": {"mean": 2.553, "standard_error": 0.009}, "atoms_per_nm3": {"mean": 73.564, "standard_error": 0.254}, "mean_coordination": {"mean": 4.272, "standard_error": 0.005}, "formation_energy_ev_per_atom": {"mean": -3.04, "standard_error": 0.01}, "r2scan_gap_ev": {"mean": 3.993, "standard_error": 0.152}, "hse06_gap_ev": {"mean": 5.357, "standard_error": 0.124}, "each_glass_density_g_per_cm3": [2.591, 2.49, 2.559, 2.532, 2.61, 2.549, 2.572, 2.553, 2.574, 2.535, 2.558, 2.538, 2.61, 2.513, 2.568, 2.499], "neighbours": {"Al": {"O": {"number": 4.235, "distance_angstrom": 1.801}}, "Sc": {"O": {"number": 5.672, "distance_angstrom": 2.177}}, "Si": {"O": {"number": 4.002, "distance_angstrom": 1.63}}}, "small_cells": {"asked": 6, "relaxed": 6, "with_hse06": 6, "whose_relaxation_ended_early": 0, "with_crystalline_order": 0}, "run_times": ["a learned potential's quench at 7 K/ps in LAMMPS, 4 melts to a run, 4 runs (400 to 403 atoms): 4,934 to 4,991 s each on 4 vCPUs (AMD EPYC).", "a learned potential's quench of 6 small cells in LAMMPS (80 atoms): 212 s on 4 vCPUs (AMD EPYC).", "r²SCAN relaxation, 6 runs (80 atoms): 25 to 74 s each on 16 vCPUs (AMD EPYC, Intel Xeon).", "r²SCAN single point, 6 runs (80 atoms): 6 to 15 s each on 16 vCPUs (AMD EPYC, Intel Xeon).", "HSE06 single point, 6 runs (80 atoms): 13 to 32 s each on 16 vCPUs (AMD EPYC, Intel Xeon)."]}